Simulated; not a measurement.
{"formula": "MgCu4Al", "space_group": "F-43m", "property": "plasma frequency and Fermi velocity", "method": {"name": "r²SCAN", "program": "The DFT code and BoltzTraP2 26.3.1", "known_error": "In our tests on 28 metals, its plasma frequencies missed the measured ones by 13% in the median and were mostly too high, most of all in the magnets Fe and FeSn, at 1.7 and 2.6 times the measured."}, "notes": ["BoltzTraP2 interpolated the bands from 1440 irreducible k-points. The sums over the Fermi surface are at 300 K, without spin–orbit coupling. The plasma frequency is Drude's, unscreened. All electrons are taken to have one mean free path λ, which isn't calculated. Correlations that make electrons heavier are left out."], "structure": {"cell": {"a": 6.841}, "sites": [["Mg", "4a", 0, 0, 0], ["Cu", "16e", 0.6248, 0.6248, 0.6248], ["Al", "4c", 0.25, 0.25, 0.25]], "relaxed_in": "r²SCAN", "starting_structure": "a calculated one from the Alexandria database"}, "values": {"plasma_frequency_eV": 7.3, "rms_fermi_velocity_1e5_m_per_s": 7.73, "resistivity_times_mean_free_path_1e-16_ohm_m2": 7.64}, "ground_state": {"method": "r²SCAN", "program": "dft", "energy_above_hull_meV_per_atom": 57, "magnetic_order": "none"}, "notes_on_the_results": {"notes": ["On their own k-mesh, these sums have 0.45 states per eV and atom at the Fermi level."]}, "run_times": {"this_property": ["r²SCAN single point with band energies, 7 runs (6 atoms, 8×8×8 k-mesh): from 8 s (bands at 45 k-points) to 26 s (bands at 320 k-points) on 4 vCPUs (AMD EPYC), summing to 2.2 min.", "r²SCAN single point with band energies, 2 runs (6 atoms, 8×8×8 k-mesh): 10 s (bands at 560 k-points) and 16 s (bands at 1,440 k-points) on 16 vCPUs (AMD EPYC).", "BoltzTraP2, band interpolation and Boltzmann transport, 5 runs (6 atoms, 5 bands): from 9 s (220 irreducible k-points) to 35 s (1,440 irreducible k-points) on 4 vCPUs (Intel Xeon), summing to 81 s.", "Together these used 21 vCPU-minutes."]}}